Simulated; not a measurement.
{"formula": "YSc2S4", "space_group": "Cmcm", "property": "optical response and colour of a metal", "method": {"name": "r²SCAN", "program": "dft", "known_error": "In our tests on 21 metals, its reflectance near 633 nm missed the measured one by 4 percentage points in the median, but by 19 to 28 in copper, TiN and AuAl₂, and in an earlier test by 38 in VN."}, "notes": ["The spectrum is that of independent particles, without local fields or spin–orbit coupling. The free electrons' damping isn't calculated, but taken as 0.1 eV. The transitions between bands are smeared by 0.1 eV, and their lifetimes, which would smooth peaks and dips, are left out.", "A reflectance is a flat surface's at normal incidence, and the colour is that of its mirror reflection in daylight. They and ε are means over polarisations. The film is free-standing and has that mean ε, and the sunlight is AM1.5G. The sphere is far smaller than the wavelength, and a value for a range is a mean over photon energy. The dip is the lowest clear local minimum from 390 to 750 nm, and its place is only rough.", "The lowest plasmon is taken as the first energy at which ε₁ rises through zero with an ε₂ under 2, or under 5 if that zero is sharp. The strongest peak of energy loss can lie far higher."], "values": {"unscreened_plasma_energy_of_free_electrons_eV": 2.3, "least_unscreened_plasma_energy_over_polarisations_eV": 1.48, "polarisation_of_plasmon_and_onset": "along a", "lowest_plasmon_eV": 1.41, "interband_onset_eV": null, "width_of_clear_window_above_plasmon_eV": 0.0, "reflectance_percent": {"450 nm": 20, "550 nm": 16, "633 nm": 11, "650 nm": 11}, "permittivity_at_633_nm": {"ε1": 3.8, "ε2": 0.99}, "dip_in_reflectance": {"wavelength_nm": 660, "reflectance_percent": 10}, "interband_ε2": {"0.5 eV": 11, "0.75 eV": 12, "1 eV": 7.1, "1.25 eV": 5.6, "1.5 eV": 2.9, "2 eV": 0.84, "3 eV": 0.4, "5 eV": 7.7}, "colour_CIELAB": {"L*": 46, "a*": -3, "b*": -11, "C*": 11}, "sunlight_absorbed_by_an_opaque_piece_percent": 73, "daylight_through_a_10_nm_film_percent": 87, "width_of_hyperbolic_range_eV": 0.29, "absorption_of_a_small_sphere_in_water_um2_per_um3": {"400 to 700 nm": 2.6, "700 to 1350 nm": 14}, "mean_interband_ε2_from_800_to_2500_nm": 8.1}, "structure": {"cell": {"a": 3.686, "b": 12.179, "c": 12.655}, "sites": [["Y", "4c", 0, 0.1228, 0.25], ["Sc", "8f", 0, 0.3718, 0.0653], ["S", "4a", 0, 0, 0], ["S", "4c", 0, 0.458, 0.25], ["S", "8f", 0, 0.2727, 0.6178]], "relaxed_in": "r²SCAN", "starting_structure": "a calculated one from the Alexandria database"}, "ground_state": {"method": "r²SCAN", "program": "dft", "energy_above_hull_meV_per_atom": 19, "magnetic_order": "none"}, "notes_on_the_results": {"notes": ["The free electrons' plasma energy is 2.30 eV (3.4 along a, 1.5 along b and 1.5 along c). The plasmon is given for light polarised along a, where the crystal conducts best. With the transitions between bands, the lowest plasmon lies at 1.41 eV, where that polarisation's ε₁ rises through zero and ε₂, with the free electrons' part, is 2.0. By axis, the lowest plasmons are: 1.41 eV along a, none under 8 eV (a zero at 0.33 eV is too damped) along b and none under 8 eV (a zero at 0.35 eV is too damped) along c.", "Up to 8 eV, the mean ε₂ of the transitions between bands has local peaks of 12 at 0.7 eV and 9.5 at 4.2 eV. For light polarised along a, the ε₂ of the transitions between bands is already over 1 at 0.3 eV, the lowest energy that is looked at, so no onset is given. But it falls under 1 higher up. Counting only energies below 5 eV, it stays there longest from 1.98 eV, and that stretch ends at 3.17 eV. It is over 1 at the plasmon, so no clear window, in which it would stay under 1, opens there.", "At 633 nm, depending on the polarisation, it reflects 10% along a, 7% along b and 16% along c, a contrast of 9 points.", "Between 0.5 and 5 eV, a small sphere of it in water absorbs with its most prominent peak at 1.21 eV, where its cross-section for each volume is 19 μm² per μm³ and ε is −2.7 + 2.8i for the polarisation that absorbs most. By 5 eV that cross-section has risen further, to 31. The sphere's plasmon needs ε₁ near −3.5 and a small ε₂.", "From 0.40 eV to 0.69 eV the crystal is hyperbolic: ε₁ is negative for one polarisation and positive for another, and in both larger in size than ε₂. The loss matters least at 0.47 eV, where ε is −36 + 20i along a, 13 + 7.3i along b and 5.3 + 16i along c. Its lower end is set by the positive ε₁, and just beyond it ε is 6.9 + 7.3i along b. Its upper end is set by the positive ε₁, and just beyond it ε is 20 + 20i along b."]}, "run_times": {"this_property": ["r²SCAN single point with independent-particle optics (14 atoms, 240 k-points, 112 empty bands): 27 min on 16 vCPUs (AMD EPYC)."]}}